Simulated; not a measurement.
{"formula": "(H5O2)2(SO4)", "space_group": "P-42_1c", "property": "refractive index and optical absorption", "method": {"name": "r²SCAN+rVV10 by independent particles, moved to HSE06's gap, without excitons, local fields, phonons or spin–orbit coupling", "program": "dft", "known_error": "In our tests on three crystals of molecules or rare-gas atoms the refractive index was 6 to 9% too high, partly because their relaxed cells are denser than the measured ones."}, "notes": ["The onsets rest on HSE06's gap, which is too narrow in such crystals, and leave out excitons, which lower a real edge and so take back much of that error, or reverse it. In our two tests, that gap lay 0.3 and 0.4 eV above the measured edge of absorption.", "The remaining notes are on the crystal's structure and ground state.", "In a crystal of molecules, the gap in r²SCAN+rVV10 was typically 35 to 45% narrower than by G₀W₀ in our tests."], "structure": {"cell": {"a": 7.388, "c": 6.152}, "sites": [["H", "4d", 0, 0.5, 0.0713], ["H", "8e", 0.0015, 0.7327, 0.6728], ["H", "8e", 0.1497, 0.6897, 0.095], ["S", "2a", 0, 0, 0], ["O", "8e", 0.0578, 0.6522, 0.563], ["O", "8e", 0.0909, 0.1382, 0.8638]], "relaxed_in": "r²SCAN+rVV10", "starting_structure": "a measured one, of the deuterated compound, from the Crystallography Open Database"}, "values": {"refractive_index_at_long_wavelengths": 1.47, "electronic_permittivity": 2.16, "refractive_index_at_589_nm": 1.48, "refractive_index_at_589_nm_by_polarisation": {"across c": 1.49, "along c": 1.45}, "birefringence_at_long_wavelengths": 0.046, "birefringence_at_589_nm": 0.047, "abbe_number": 90, "onset_of_direct_absorption_at_1_per_μm_eV": 8.72, "onset_above_band_gap_eV": 1.2, "onset_of_direct_absorption_at_10_per_μm_eV": 9.48, "direct_absorption_at_589_nm_per_μm": 0, "efficiency_of_an_ideal_solar_cell_0.5_μm_thick_by_direct_absorption_percent": 0.0}, "ground_state": {"method": "r²SCAN+rVV10", "program": "dft", "energy_above_hull_meV_per_atom": 0, "magnetic_order": "none"}, "notes_on_the_results": {"notes": ["Every transition is moved up by 1.35 eV, which makes the least direct gap 7.55 eV, as in HSE06. The band gap in HSE06 is 7.52 eV, and without phonons nothing is absorbed between the two.", "The transition across r²SCAN+rVV10's least direct gap, at Γ, is weak: its Kane energy 2|p|²/m is 0.16 eV, as a mean over polarisations (0.24 across c and 0.00 along c). That is summed over the 3 transitions within about 0.03 eV of the lowest. The first transition at that point whose mean Kane energy is 1 eV or more lies 1.59 eV higher.", "Direct absorption that is under 1 per μm, but can still matter in a thick piece, begins at the least direct gap of 7.55 eV.", "The polarisations' onsets lie close together: their spread, from where one reaches 1 per μm to where all do, is 0.04 eV.", "Up to 15 eV, the mean ε₂, smoothed by 0.1 eV, has peaks of 2.3 at 11.5 eV and 2.1 at 14.1 eV.", "The remaining notes are on the crystal's structure and ground state.", "Its volume ends 6% smaller than in the measured structure from which it began. The calculation leaves out thermal and zero-point expansion."]}, "run_times": {"this_property": ["HSE06 single point with band energies (38 atoms, 3×3×3 k-mesh, bands at 5 k-points): 17 s on 16 vCPUs (AMD EPYC).", "r²SCAN+rVV10 single point with independent-particle optics (38 atoms, 48 k-points, 12-point k-mesh for the optics, 155 bands, k·p interpolation between the k-points): 93 s on 4 vCPUs (AMD EPYC).", "r²SCAN+rVV10 single point with independent-particle optics (38 atoms, 48 k-points, 1 k-point for the optics, 64 empty bands): 41 s on 4 vCPUs (AMD EPYC).", "Together these used 13 vCPU-minutes."]}}